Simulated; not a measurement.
{"film": "amorphous SrTiO₃", "guest": "Re", "method": "Plane-wave PAW DFT in our DFT code, at Γ, in fixed periodic cells with one added atom of the guest. Many starts were proposed by a learned potential, and r²SCAN found every structure here, with a cutoff of 330 eV, coarse grids and a held total spin. Energies are single points at those structures, with a free spin and the program's search for lower electronic states, in r²SCAN, r²SCAN+rVV10 and PBEsol at 570 eV, and in HSE06 and DD-PBE0 at 510 eV. (The cutoffs are smooth, and the program's warnings quote their upper ends, 10% higher.) Another method may prefer another site, spin or path than r²SCAN's. DD-PBE0 is PBE0 with 1/ε∞ of exact exchange, here 0.26. A full shell with a wide gap was tested for a magnetic state only in r²SCAN. There is no spin–orbit coupling, and no thermal or zero-point term. A cell's highest filled and lowest empty Kohn–Sham levels are given where they lie at the guest, shifted for its images, which can put them outside the gap.", "cells": "The film is modelled by 6 periodic cells, with no surface, which were chosen from 8 for a low energy and a wide gap. First the learned potential PET-MAD-S 1.6 quenched them from the melt at a median rate of about 60 K/ps, with springs to keep hot anions from pairing. r²SCAN, in an earlier build of our DFT code, then aged each by keeping whichever of over 100 local disturbances lowered it, and r²SCAN+rVV10 relaxed it to zero stress. This record uses 2 of them.", "check_against_measurements": "We found no measured energy of solution or charge level to check these against. Ten ions' bonds in silica, two silicate glasses and As₂Se₃ were a mean of 3.7% from those in X-ray absorption, and mostly too long, which missed our mark of 3%. The measured ions have compensating charges nearby, which these lack, and six are in a glass of another composition.", "known_errors": "Cells scatter by a median 0.14 eV, and in 10 trials another seed's first search moved the stablest energy by a mean of 0.15 eV (each about 6% of a typical one), and at worst by 0.65 eV. In cells four times as large, 9 energies at charge +1 moved by a mean of 0.02 eV (about 1%), 16 at +2 by 0.10 eV (2%), and 10 at higher charges by 0.25 eV (5%), and at worst by 0.53 eV. About a tenth of charged sites have a potential that is centred away from the guest, and can be further off. VASP's r²SCAN, at the same structures, differed from 21 energies of solution by a mean of 0.04 eV (1.5%). A search twice as hard found a site over 0.1 eV lower for 16 of 81 charges, and ended that much higher for 3. Real films have rarer and deeper sites, and other defects, than a few small cells do, and their density may differ.", "film_alone": {"atoms_in_a_cell": {"O": 63, "Sr": 21, "Ti": 21}, "density_g_per_cm3": 4.22, "r²SCAN_permittivity_at_Γ_as_a_median_of_three_cells": {"static": 15.32, "optical": 3.8}, "gap_at_Γ_eV": {"r²SCAN": 3.57, "r²SCAN+rVV10": 3.56, "PBEsol": 3.17, "HSE06": 4.8, "DD-PBE0": 5.67}}, "definitions": "An energy of solution is that of moving one atom from its own crystal (hcp Re, relaxed in each semilocal method on a dense mesh), or from the vacuum, to the lowest site found in a cell. Any electrons go to or from the middle of that method's gap. A real contact sets another Fermi level, and each eV higher adds the charge × 1 eV, so a negative energy needn't mean that the metal dissolves. A charge is the whole cell's, and needn't be the guest's oxidation state. Its images are corrected by Kumagai and Oba's scheme. Charges from 0 to +6 were tried. A learned potential relaxed over 100 starts in a cell, in its voids and its bonds, and at each charge r²SCAN relaxed the lowest few and some others. In cell 1 r²SCAN also started from low sites found there for Mo, Pd and Ru. In cell 2 r²SCAN also started from low sites found there for V, Ga and Ti. The guest replaces no atom, so a slow reaction with the film could end lower. A charge has values only if r²SCAN leaves no loose electron, hole or spin in the film in at least half of the cells, though the film's own bonds may take up or give a pair of electrons. A level under 0 or over the gap lies in a band. Two of the film's atoms count as bonded up to 0.33 Å over their covalent radii's sum, unless both are Si, Ge, B or P and they share two or more N, O or C neighbours. A bond is listed as broken or made only if their distance also changes by over 0.5 Å, and a metal's contacts with metals, Si or Ge aren't listed.", "stablest_charge_at_mid-gap": {"r²SCAN": "+4", "PBEsol": "+4", "HSE06": "+4", "DD-PBE0": "+4"}, "references'_moments_μB": {"the_free_atom": 5.0}, "mean_charge_levels_over_the_valence_edge_eV": {"r²SCAN": {"+6/+5": 1.0, "+4/+2": 2.42, "+2/+1": 2.46, "+1/0": 2.8}, "r²SCAN+rVV10": {"+6/+5": 0.99, "+4/+2": 2.42, "+2/+1": 2.47, "+1/0": 2.79}, "PBEsol": {"+6/+5": 0.97, "+5/+4": 1.47, "+4/+1": 2.01, "+1/0": 2.63}, "HSE06": {"+6/+5": 1.54, "+5/+4": 2.31, "+4/+2": 3.17, "+2/+1": 3.32, "+1/0": 3.52}, "DD-PBE0": {"+6/+5": 1.96, "+5/+4": 2.75, "+4/+2": 3.62, "+2/+1": 3.82, "+1/0": 3.96}}, "methods_agree_on": {"the_stablest_charge": true, "the_sign_from_its_crystal": true, "the_sign_from_the_free_atom": true}, "by_charge": {"0": {"mean_from_its_crystal_eV": {"r²SCAN": 3.71, "r²SCAN+rVV10": 3.66, "PBEsol": 3.63}, "mean_from_the_free_atom_eV": {"r²SCAN": -3.8, "r²SCAN+rVV10": -4.3, "PBEsol": -5.15, "HSE06": -2.97, "DD-PBE0": -2.91}, "r²SCAN_lowest_sites": {"cell 1": {"from_its_crystal_eV": 3.54, "film's_bonds_changed": {"broken": {"Ti–O": 3, "Sr–O": 2}, "made": {"Sr–O": 2, "Ti–O": 1}}, "neighbours_Å": "O 1.86, O 1.97, O 1.97, Ti 2.40", "guest's_Bader_charge_e": 0.64, "cell's_moment_μB": 1.0, "guest's_Hirshfeld_moment_μB": 0.62, "highest_filled_level": {"over_the_film's_valence_edge_eV": 2.13, "share_on_the_guest": 0.37}, "lowest_empty_level": {"over_the_film's_valence_edge_eV": 3.27, "share_on_the_guest": 0.4}}, "cell 2": {"film's_bonds_changed": {"broken": {"Ti–O": 1}, "made": {"Sr–O": 1}}, "guest's_Bader_charge_e": 0.8, "cell's_moment_μB": 1.0, "guest's_Hirshfeld_moment_μB": 0.66, "highest_filled_level": {"over_the_film's_valence_edge_eV": 2.5, "share_on_the_guest": 0.49}, "lowest_empty_level": {"over_the_film's_valence_edge_eV": 3.52, "share_on_the_guest": 0.2}}}}, "+1": {"mean_from_its_crystal_eV": {"r²SCAN": 2.69, "r²SCAN+rVV10": 2.65, "PBEsol": 2.59}, "mean_from_the_free_atom_eV": {"r²SCAN": -4.82, "r²SCAN+rVV10": -5.31, "PBEsol": -6.19, "HSE06": -4.09, "DD-PBE0": -4.04}, "r²SCAN_lowest_sites": {"cell 1": {"from_its_crystal_eV": 2.58, "charge_correction_in_that_eV": 0.12, "film's_bonds_changed": {"broken": {"Sr–O": 4, "Ti–O": 3}, "made": {"Sr–O": 1, "Ti–O": 1}}, "neighbours_Å": "O 1.85, O 1.86, O 1.86, Ti 2.37", "guest's_Bader_charge_e": 1.02, "cell's_moment_μB": 0, "highest_filled_level": {"over_the_film's_valence_edge_eV": 1.41, "share_on_the_guest": 0.35}, "atoms_within_3.6_Å_of_the_guest_xyz": "O 1.83 0.06 -0.23; O -1.12 -1.00 -1.09; O -0.73 0.13 1.70; Ti 0.22 2.22 -0.82; Ti -1.55 1.87 1.36; Ti -1.42 0.39 -2.47; O 1.31 2.53 0.95; O 1.55 -2.65 0.05; Ti 2.73 -1.56 0.82; O -0.11 1.90 -2.64; Sr 0.58 -2.46 -2.22; O -1.13 3.19 0.01; Sr -0.22 -2.16 2.73; O 2.10 -1.25 2.50; Sr 1.82 1.06 2.87"}, "cell 2": {"charge_correction_in_that_eV": 0.1, "film's_bonds_changed": {"broken": {"Sr–O": 1, "Ti–O": 1}, "made": {"Sr–O": 1}}, "guest's_Bader_charge_e": 1.25, "cell's_moment_μB": 0, "highest_filled_level": {"over_the_film's_valence_edge_eV": 2.0, "share_on_the_guest": 0.46}, "lowest_empty_level": {"over_the_film's_valence_edge_eV": 3.2, "share_on_the_guest": 0.25}}}}, "+2": {"mean_from_its_crystal_eV": {"r²SCAN": 2.01, "r²SCAN+rVV10": 1.96, "PBEsol": 2.49}, "mean_from_the_free_atom_eV": {"r²SCAN": -5.5, "r²SCAN+rVV10": -6.0, "PBEsol": -6.3, "HSE06": -5.01, "DD-PBE0": -5.02}, "r²SCAN_lowest_sites": {"cell 1": {"from_its_crystal_eV": 1.58, "charge_correction_in_that_eV": 0.26, "film's_bonds_changed": {"broken": {"Sr–O": 10}, "made": {"Sr–O": 6}}, "neighbours_Å": "O 2.01, O 2.02, O 2.04, O 2.06", "guest's_Bader_charge_e": 1.21, "cell's_moment_μB": 3.0, "guest's_Hirshfeld_moment_μB": 2.3, "highest_filled_level": {"over_the_film's_valence_edge_eV": 2.11, "share_on_the_guest": 0.59}, "atoms_within_3.6_Å_of_the_guest_xyz": "O 0.09 -0.96 -1.76; O 1.79 -0.83 0.44; O -1.84 0.33 -0.81; O -0.14 0.68 1.94; Ti -1.42 0.10 -2.71; Ti 1.97 -2.61 -0.24; Ti -0.76 -0.54 3.21; Sr -1.64 -2.75 -0.98; O 0.43 -3.34 0.31; Ti 1.63 -0.46 -3.04; O -1.71 -1.83 2.45; Sr -2.00 2.78 -0.94"}, "cell 2": {"charge_correction_in_that_eV": 0.4, "film's_bonds_changed": {"broken": {"Sr–O": 1, "Ti–O": 1}, "made": {"Sr–O": 2}}, "neighbours_Å": "O 1.90, O 2.00, O 2.04, O 2.05, O 2.28, Ti 2.50, Ti 2.56", "guest's_Bader_charge_e": 1.52, "cell's_moment_μB": 1.0, "highest_filled_level": {"over_the_film's_valence_edge_eV": 1.35, "share_on_the_guest": 0.42}, "lowest_empty_level": {"over_the_film's_valence_edge_eV": 2.36, "share_on_the_guest": 0.43}}}}, "+3": {"mean_from_its_crystal_eV": {"r²SCAN": 1.42, "r²SCAN+rVV10": 1.38, "PBEsol": 1.82}, "mean_from_the_free_atom_eV": {"r²SCAN": -6.08, "r²SCAN+rVV10": -6.58, "PBEsol": -6.97, "HSE06": -5.64, "DD-PBE0": -5.65}, "r²SCAN_lowest_sites": {"cell 1": {"from_its_crystal_eV": 0.45, "charge_correction_in_that_eV": 0.38, "film's_bonds_changed": {"broken": {"Sr–O": 47, "Ti–O": 14}, "made": {"Sr–O": 42, "Ti–O": 16}}, "neighbours_Å": "O 2.02, O 2.02, O 2.02, O 2.05, O 2.06, O 2.14", "guest's_Bader_charge_e": 2.0, "cell's_moment_μB": 2.0, "guest's_Hirshfeld_moment_μB": 1.44, "highest_filled_level": {"over_the_film's_valence_edge_eV": 1.87, "share_on_the_guest": 0.5}, "atoms_within_3.6_Å_of_the_guest_xyz": "O -1.21 0.39 -1.56; O 1.49 -0.43 1.30; O -1.48 -0.56 1.26; O 0.03 -2.00 -0.46; O -0.23 1.75 1.08; O 1.48 0.55 -1.45; Ti 1.57 -1.47 -1.36; Ti -1.00 0.54 2.86; Sr -2.39 -1.85 -1.19; Sr -0.98 3.09 -0.92; Sr 2.06 1.77 2.17; Ti 0.79 0.76 -3.35; Sr -0.51 -2.75 2.16"}, "cell 2": {"charge_correction_in_that_eV": 0.95, "film's_bonds_changed": {"broken": {"Ti–O": 1}, "made": {"Sr–O": 1}}, "neighbours_Å": "O 1.78, O 1.87, O 1.91, O 2.09, Ti 2.50", "guest's_Bader_charge_e": 1.64, "cell's_moment_μB": 0, "highest_filled_level": {"over_the_film's_valence_edge_eV": 0.77, "share_on_the_guest": 0.55}, "lowest_empty_level": {"over_the_film's_valence_edge_eV": 2.25, "share_on_the_guest": 0.51}}}}, "+4": {"mean_from_its_crystal_eV": {"r²SCAN+rVV10": 0.69, "PBEsol": 1.34}, "mean_from_the_free_atom_eV": {"r²SCAN+rVV10": -7.27, "PBEsol": -7.45, "HSE06": -6.54, "DD-PBE0": -6.59}, "r²SCAN_lowest_sites": {"cell 1": {"from_its_crystal_eV": -0.06, "charge_correction_in_that_eV": 0.98, "film's_bonds_changed": {"broken": {"Sr–O": 46, "Ti–O": 14}, "made": {"Sr–O": 40, "Ti–O": 15}}, "neighbours_Å": "O 1.91, O 2.00, O 2.00, O 2.01, O 2.09, O 2.15", "guest's_Bader_charge_e": 2.27, "cell's_moment_μB": 3.0, "guest's_Hirshfeld_moment_μB": 1.9, "highest_filled_level": {"over_the_film's_valence_edge_eV": 1.61, "share_on_the_guest": 0.48}}, "cell 2": {"charge_correction_in_that_eV": 1.22, "film's_bonds_changed": {"broken": {"Sr–O": 5, "Ti–O": 4}, "made": {"Sr–O": 5, "Ti–O": 3}}, "neighbours_Å": "O 1.97, O 2.00, O 2.02, O 2.05, O 2.05, O 2.06", "guest's_Bader_charge_e": 2.21, "cell's_moment_μB": 3.0, "guest's_Hirshfeld_moment_μB": 2.09, "highest_filled_level": {"over_the_film's_valence_edge_eV": 1.04, "share_on_the_guest": 0.5}}}}, "+5": {"mean_from_its_crystal_eV": {"r²SCAN+rVV10": 0.79, "PBEsol": 1.46}, "mean_from_the_free_atom_eV": {"r²SCAN+rVV10": -7.17, "PBEsol": -7.33, "HSE06": -6.45, "DD-PBE0": -6.5}, "r²SCAN_lowest_sites": {"cell 1": {"from_its_crystal_eV": -0.05, "charge_correction_in_that_eV": 1.73, "film's_bonds_changed": {"broken": {"Sr–O": 44, "Ti–O": 14}, "made": {"Sr–O": 39, "Ti–O": 15}}, "neighbours_Å": "O 1.82, O 1.90, O 1.95, O 2.00, O 2.09, O 2.13", "guest's_Bader_charge_e": 2.56, "cell's_moment_μB": 2.0, "guest's_Hirshfeld_moment_μB": 1.27, "highest_filled_level": {"over_the_film's_valence_edge_eV": 0.87, "share_on_the_guest": 0.5}, "lowest_empty_level": {"over_the_film's_valence_edge_eV": 1.78, "share_on_the_guest": 0.44}}, "cell 2": {"charge_correction_in_that_eV": 1.9, "film's_bonds_changed": {"broken": {"Sr–O": 20, "Ti–O": 4}, "made": {"Sr–O": 23, "Ti–O": 1}}, "neighbours_Å": "O 1.82, O 1.83, O 1.88, O 1.94, O 2.06", "guest's_Bader_charge_e": 2.55, "cell's_moment_μB": 2.0, "guest's_Hirshfeld_moment_μB": 1.32, "highest_filled_level": {"over_the_film's_valence_edge_eV": 0.71, "share_on_the_guest": 0.5}}}}}, "doubts": ["Some of these results are doubtful; see the notes after them."], "notes_on_the_results": {"doubts": ["At charge +2, the cells' sites rank quite differently in PBEsol than in r²SCAN, so the mean there is probably too high, and its levels unsure.", "At charge +3 in cell 2, the program questions the state or energy in r²SCAN (unconfirmed_nonmagnetic_state).", "At charge +3, the cells' sites rank quite differently in PBEsol than in r²SCAN, so the mean there is probably too high, and its levels unsure.", "At charge +4, the cells' sites rank quite differently in PBEsol than in r²SCAN, so the mean there is probably too high, and its levels unsure."]}, "run_times": ["the guest's starting places, by geometry alone, 2 runs: 7 s each on 4 vCPUs (AMD EPYC 9755).", "relaxations with a learned potential, and not DFT, 28 runs (106 atoms): 3 to 17 s each on one shared H100.", "relaxations at each charge, in r²SCAN at the searches' cutoff, in our DFT code, 2 runs (106 atoms): 440 to 466 s each on one H100.", "relaxations at each charge, in r²SCAN at the searches' cutoff, in our DFT code, 14 runs (106 atoms): 912 to 3,494 s each on 4 vCPUs (AMD EPYC 9755).", "relaxations of the film with the guest taken out, in r²SCAN at the searches' cutoff, in our DFT code, 9 runs (105 atoms): 349 to 1,371 s each on 4 vCPUs (AMD EPYC 9755).", "single points in r²SCAN, with the search for lower states, in our DFT code, 9 runs (105 atoms): 90 to 565 s each on 8 vCPUs (AMD EPYC 9755).", "single points in r²SCAN, then r²SCAN+rVV10, then PBEsol, with the search for lower states, in our DFT code, 16 runs (105 to 106 atoms): 117 to 850 s each on 8 vCPUs (AMD EPYC, AMD EPYC 9755).", "single points in HSE06, then DD-PBE0, with the search for lower states, in our DFT code, 2 runs (105 atoms): 17 to 21 s each on one H200.", "single points in HSE06, then DD-PBE0, with the search for lower states, in our DFT code, 14 runs (106 atoms): 30 to 61 s each on one H100.", "the free atom in r²SCAN, in our DFT code (1 atoms): 25 s on 8 vCPUs (AMD EPYC).", "the free atom in r²SCAN+rVV10, in our DFT code (1 atoms): 38 s on 8 vCPUs (AMD EPYC).", "the free atom in PBEsol, in our DFT code (1 atoms): 18 s on 8 vCPUs (AMD EPYC).", "the free atom in HSE06, in our DFT code (1 atoms): 29 s on 8 vCPUs (AMD EPYC).", "the free atom in DD-PBE0, in our DFT code (1 atoms): 44 s on 8 vCPUs (AMD EPYC 9755).", "the guest's own crystal, relaxed in r²SCAN, in our DFT code (2 atoms): 18 s on 8 vCPUs (AMD EPYC).", "the guest's own crystal, relaxed in r²SCAN+rVV10, in our DFT code (2 atoms): 19 s on 8 vCPUs (AMD EPYC).", "the guest's own crystal, relaxed in PBEsol, in our DFT code (2 atoms): 13 s on 8 vCPUs (AMD EPYC)."]}